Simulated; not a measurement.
{"film": "amorphous SiO₂", "guest": "Ba", "method": "Plane-wave PAW DFT in our DFT code, at Γ, in fixed periodic cells with one added atom of the guest. Many starts were proposed by a learned potential, and r²SCAN found every structure here, with a cutoff of 330 eV, coarse grids and a held total spin. Energies are single points at those structures, with a free spin and the program's search for lower electronic states, in r²SCAN, r²SCAN+rVV10 and PBEsol at 570 eV, and in HSE06 and DD-PBE0 at 510 eV. (The cutoffs are smooth, and the program's warnings quote their upper ends, 10% higher.) Another method may prefer another site, spin or path than r²SCAN's. DD-PBE0 is PBE0 with 1/ε∞ of exact exchange, here 0.47. A full shell with a wide gap was tested for a magnetic state only in r²SCAN. There is no spin–orbit coupling, and no thermal or zero-point term. A cell's highest filled and lowest empty Kohn–Sham levels are given where they lie at the guest, shifted for its images, which can put them outside the gap.", "cells": "The film is modelled by 6 periodic cells, with no surface, which were chosen from 12 for a low energy, a wide gap and few dangling bonds. First the learned potential PET-MAD-S 1.6 quenched them from the melt at a median rate of about 80 K/ps, with springs to keep hot anions from pairing. r²SCAN, in an earlier build of our DFT code, then aged each by keeping whichever of over 100 local disturbances lowered it, and r²SCAN+rVV10 relaxed it to zero stress. This record uses 4 of them.", "check_against_measurements": "We found no measured energy of solution or charge level to check these against. Ten ions' bonds in silica, two silicate glasses and As₂Se₃ were a mean of 3.7% from those in X-ray absorption, and mostly too long, which missed our mark of 3%. The measured ions have compensating charges nearby, which these lack, and six are in a glass of another composition.", "known_errors": "Cells scatter by a median 0.14 eV, and in 10 trials another seed's first search moved the stablest energy by a mean of 0.15 eV (each about 6% of a typical one), and at worst by 0.65 eV. In cells four times as large, 9 energies at charge +1 moved by a mean of 0.02 eV (about 1%), 16 at +2 by 0.10 eV (2%), and 10 at higher charges by 0.25 eV (5%), and at worst by 0.53 eV. About a tenth of charged sites have a potential that is centred away from the guest, and can be further off. VASP's r²SCAN, at the same structures, differed from 21 energies of solution by a mean of 0.04 eV (1.5%). A search twice as hard found a site over 0.1 eV lower for 16 of 81 charges, and ended that much higher for 3. Real films have rarer and deeper sites, and other defects, than a few small cells do, and their density may differ.", "film_alone": {"atoms_in_a_cell": {"O": 72, "Si": 36}, "density_g_per_cm3": 2.24, "r²SCAN_permittivity_at_Γ_as_a_median_of_three_cells": {"static": 3.82, "optical": 2.14}, "gap_at_Γ_eV": {"r²SCAN": 6.39, "r²SCAN+rVV10": 6.27, "PBEsol": 5.66, "HSE06": 7.5, "DD-PBE0": 10.58}}, "definitions": "An energy of solution is that of moving one atom from its own crystal (bcc Ba, relaxed in each semilocal method on a dense mesh), or from the vacuum, to the lowest site found in a cell. Any electrons go to or from the middle of that method's gap. A real contact sets another Fermi level, and each eV higher adds the charge × 1 eV, so a negative energy needn't mean that the metal dissolves. A charge is the whole cell's, and needn't be the guest's oxidation state. Its images are corrected by Kumagai and Oba's scheme. Charges from 0 to +2 were tried. A learned potential relaxed over 100 starts in a cell, in its voids and its bonds, and at each charge r²SCAN relaxed the lowest few and some others. The guest replaces no atom, so a slow reaction with the film could end lower. A charge has values only if r²SCAN leaves no loose electron, hole or spin in the film in at least half of the cells, though the film's own bonds may take up or give a pair of electrons. A level under 0 or over the gap lies in a band. Two of the film's atoms count as bonded up to 0.33 Å over their covalent radii's sum, unless both are Si, Ge, B or P and they share two or more N, O or C neighbours. A bond is listed as broken or made only if their distance also changes by over 0.5 Å, and a metal's contacts with metals, Si or Ge aren't listed.", "stablest_charge_at_mid-gap": {"r²SCAN": "+2", "r²SCAN+rVV10": "+2", "PBEsol": "+2", "HSE06": "+2", "DD-PBE0": "+2"}, "its_mean_energy_of_solution_eV": {"from_its_crystal": {"r²SCAN": -2.93, "r²SCAN+rVV10": -3.27, "PBEsol": -2.62}, "from_the_free_atom": {"r²SCAN": -4.94, "r²SCAN+rVV10": -5.46, "PBEsol": -4.74, "HSE06": -4.98, "DD-PBE0": -5.87}}, "references'_moments_μB": {"an_atom_of_its_crystal": {"r²SCAN": 0.0, "r²SCAN+rVV10": 0.1, "PBEsol": 0.0}}, "mean_charge_levels_over_the_valence_edge_eV": {"r²SCAN": {"+2/0": 4.21}, "r²SCAN+rVV10": {"+2/0": 4.19}, "PBEsol": {"+2/0": 3.74}, "HSE06": {"+2/0": 5.08}, "DD-PBE0": {"+2/0": 7.13}}, "methods_agree_on": {"the_stablest_charge": true, "the_sign_from_its_crystal": true, "the_sign_from_the_free_atom": true}, "by_charge": {"0": {"mean_from_its_crystal_eV": {"r²SCAN": -0.9, "r²SCAN+rVV10": -1.16, "PBEsol": -0.8}, "mean_from_the_free_atom_eV": {"r²SCAN": -2.91, "r²SCAN+rVV10": -3.36, "PBEsol": -2.92, "HSE06": -2.32, "DD-PBE0": -2.19}, "r²SCAN_lowest_sites": {"cell 1": {"from_its_crystal_eV": -0.77, "film's_bonds_changed": {"broken": {"Si–O": 1}}, "neighbours_Å": "O 2.40, O 2.66, O 2.69, O 2.95, O 3.26", "guest's_Bader_charge_e": 1.68, "cell's_moment_μB": 0, "highest_filled_level": {"over_the_film's_valence_edge_eV": 3.43, "share_on_the_guest": 0.0}, "atoms_within_3.6_Å_of_the_guest_xyz": "O -0.31 -2.32 -0.49; O 1.66 -1.02 1.81; O 2.47 -0.88 -0.59; O -2.61 -1.38 0.03; O -3.02 1.20 0.27; Si -1.80 -2.80 -0.40; O 2.13 0.77 -2.54; O 2.58 2.29 0.47; Si 3.23 -0.84 1.00; Si 2.78 -0.69 -2.15"}, "cell 2": {"from_its_crystal_eV": -0.9, "film's_bonds_changed": {"broken": {"Si–O": 1}}, "neighbours_Å": "O 2.30, O 2.75, O 2.87, O 2.90, O 2.94, O 2.95, O 3.02, O 3.08, O 3.11", "guest's_Bader_charge_e": 1.67, "cell's_moment_μB": 0, "highest_filled_level": {"over_the_film's_valence_edge_eV": 3.33, "share_on_the_guest": 0.0}, "atoms_within_3.6_Å_of_the_guest_xyz": "O -0.39 -1.35 -1.82; O -1.76 1.97 0.76; O 2.31 -0.34 -1.65; O -2.56 0.63 -1.21; O -0.67 2.34 -1.65; O 1.36 -0.65 2.53; O -0.68 0.91 2.80; O 2.22 2.03 -0.65; O -0.78 -2.67 1.38; Si -2.15 1.39 2.21; Si -2.30 2.33 -0.92; Si 2.52 1.23 -2.03"}, "cell 3": {"from_its_crystal_eV": -0.86, "film's_bonds_changed": {"broken": {"Si–O": 1}}, "neighbours_Å": "O 2.37, O 2.65, O 2.80, O 3.04, O 3.06, O 3.13, O 3.22", "guest's_Bader_charge_e": 1.69, "cell's_moment_μB": 0, "highest_filled_level": {"over_the_film's_valence_edge_eV": 3.4, "share_on_the_guest": 0.0}, "atoms_within_3.6_Å_of_the_guest_xyz": "O 1.81 1.01 -1.14; O 1.21 -2.31 0.48; O 2.10 -0.42 1.81; O -0.89 -1.64 -2.41; O -0.03 2.85 -1.11; O -1.15 0.30 2.89; O -1.93 -1.90 1.75; Si 1.63 2.54 -1.35; Si -1.06 -1.33 3.01; O 2.00 2.10 1.89; O 0.42 -1.87 2.94; Si 1.91 -2.10 2.12"}, "cell 4": {"from_its_crystal_eV": -1.07, "film's_bonds_changed": {"broken": {"Si–O": 1}}, "neighbours_Å": "O 2.38, O 2.69, O 2.80, O 2.87, O 3.12, O 3.29", "guest's_Bader_charge_e": 1.68, "cell's_moment_μB": 0, "highest_filled_level": {"over_the_film's_valence_edge_eV": 3.54, "share_on_the_guest": 0.0}, "atoms_within_3.6_Å_of_the_guest_xyz": "O -1.39 1.73 0.86; O 1.54 2.19 0.30; O 1.19 1.53 -2.02; O 0.94 0.95 2.54; O -1.83 -2.48 -0.53; O 2.57 -1.73 1.10; Si 1.73 2.24 1.87; O -1.41 -2.63 1.97"}}}, "+2": {"mean_from_its_crystal_eV": {"r²SCAN": -2.93, "r²SCAN+rVV10": -3.27, "PBEsol": -2.62}, "mean_from_the_free_atom_eV": {"r²SCAN": -4.94, "r²SCAN+rVV10": -5.46, "PBEsol": -4.74, "HSE06": -4.98, "DD-PBE0": -5.87}, "r²SCAN_lowest_sites": {"cell 1": {"from_its_crystal_eV": -3.03, "charge_correction_in_that_eV": 1.79, "film's_bonds_changed": "none", "neighbours_Å": "O 2.73, O 2.90, O 2.93, O 2.93, O 2.96, O 2.98, O 3.02, O 3.12, O 3.27", "guest's_Bader_charge_e": 1.74, "cell's_moment_μB": 0, "atoms_within_3.6_Å_of_the_guest_xyz": "O 1.59 0.80 2.07; O 0.56 0.81 -2.73; O -2.88 -0.17 -0.50; O 0.47 -2.87 0.32; O -1.63 -2.25 -1.00; O -0.67 2.73 0.98; O -1.64 1.70 -1.89; O 1.30 2.76 -0.63; O 2.77 0.79 -1.54; O -0.49 -0.17 3.45; Si -3.05 1.34 -1.11; Si 2.05 0.18 -2.87"}, "cell 2": {"from_its_crystal_eV": -2.83, "charge_correction_in_that_eV": 1.82, "film's_bonds_changed": "none", "neighbours_Å": "O 2.75, O 2.84, O 2.91, O 2.91, O 3.00, O 3.05, O 3.11, O 3.33", "guest's_Bader_charge_e": 1.75, "cell's_moment_μB": 0, "atoms_within_3.6_Å_of_the_guest_xyz": "O -2.09 -1.60 0.78; O 1.65 -1.56 -1.70; O 2.14 0.02 1.97; O 1.20 2.55 -0.74; O -0.77 -1.66 -2.38; O -1.34 0.79 -2.62; O -2.84 1.15 -0.53; O 1.70 -2.38 1.58; O -2.22 0.38 2.64; Si -2.28 1.90 -1.88; Si 2.94 -1.34 1.50"}, "cell 3": {"from_its_crystal_eV": -2.91, "charge_correction_in_that_eV": 1.79, "film's_bonds_changed": "none", "neighbours_Å": "O 2.79, O 2.82, O 2.93, O 2.95, O 3.01, O 3.03, O 3.04, O 3.39", "guest's_Bader_charge_e": 1.76, "cell's_moment_μB": 0, "atoms_within_3.6_Å_of_the_guest_xyz": "O -1.83 -2.00 -0.66; O 0.39 -2.01 -1.94; O -0.99 -1.21 2.48; O -1.71 1.17 2.10; O -1.09 0.88 -2.66; O 2.29 -1.93 0.46; O -0.94 2.89 0.22; O -3.09 0.93 -1.05; O 0.13 -3.20 1.41; Si -1.10 -2.71 -1.93"}, "cell 4": {"from_its_crystal_eV": -2.96, "charge_correction_in_that_eV": 1.77, "film's_bonds_changed": "none", "neighbours_Å": "O 2.67, O 2.71, O 2.75, O 2.79, O 2.88, O 2.93, O 3.07, O 3.17, O 3.18", "guest's_Bader_charge_e": 1.72, "cell's_moment_μB": 0, "atoms_within_3.6_Å_of_the_guest_xyz": "O -0.99 -0.82 2.34; O 2.66 0.24 0.44; O -2.47 -0.83 -0.87; O 0.96 1.68 -2.01; O -1.62 1.27 -2.02; O 1.70 -1.88 1.48; O 0.73 2.69 1.29; O -1.75 2.04 1.67; O 0.08 -3.17 -0.17; Si -0.48 2.40 -2.36; Si 2.98 -0.85 1.65; Si -0.41 2.53 2.43; Si -2.83 0.13 -2.15; O 0.14 1.27 3.33"}}}}, "charges_with_no_value": {"+1": "In r²SCAN an electron lies in the film, away from the guest, in most or all of the cells."}, "run_times": ["the guest's starting places, by geometry alone, 4 runs: 11 to 13 s each on 4 vCPUs (AMD EPYC).", "relaxations with a learned potential, and not DFT, 24 runs (109 atoms): 6 to 32 s each on one shared H100.", "relaxations at each charge, in r²SCAN at the searches' cutoff, in our DFT code, 4 runs (109 atoms): 526 to 1,441 s each on 8 vCPUs (AMD EPYC).", "single points in r²SCAN, then r²SCAN+rVV10, then PBEsol, with the search for lower states, in our DFT code, 12 runs (108 to 109 atoms): 39 to 115 s each on 8 vCPUs (AMD EPYC).", "single points in HSE06, then DD-PBE0, with the search for lower states, in our DFT code, 12 runs (108 to 109 atoms): 13 to 22 s each on one H200.", "relaxations of the film with the guest taken out, in r²SCAN at the searches' cutoff, in our DFT code, 4 runs (108 atoms): 157 to 253 s each on 4 vCPUs (AMD EPYC).", "the free atom in r²SCAN, in our DFT code (1 atoms): 441 s on 8 vCPUs (AMD EPYC).", "the free atom in r²SCAN+rVV10, in our DFT code (1 atoms): 303 s on 8 vCPUs (AMD EPYC).", "the free atom in PBEsol, in our DFT code (1 atoms): 15 s on 8 vCPUs (AMD EPYC).", "the free atom in HSE06, in our DFT code (1 atoms): 33 s on 8 vCPUs (AMD EPYC).", "the free atom in DD-PBE0, in our DFT code (1 atoms): 110 s on 8 vCPUs (AMD EPYC).", "the guest's own crystal, relaxed in r²SCAN, in our DFT code (1 atoms): 53 s on 8 vCPUs (AMD EPYC).", "the guest's own crystal, relaxed in r²SCAN+rVV10, in our DFT code (1 atoms): 241 s on 8 vCPUs (AMD EPYC).", "the guest's own crystal, relaxed in PBEsol, in our DFT code (1 atoms): 17 s on 8 vCPUs (AMD EPYC)."]}